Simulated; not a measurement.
{"what": "The least recoil energy that knocks SiF₂(NH₂)(NH₃) off a surface, as in sputtering and in the ion step of plasma atomic layer etching", "surface": "a rearranged form of amorphous Si₃N₄ with NH₂ and NH, then modified (added HF: 8 in the cell, or 6.9 per nm²)", "kick": "It's given to the group SiF₂(NH₂)(NH₃), led by its Si, along the outward normal. All its atoms get the same velocity, whereas a real collision usually hits one. Of a recoil of the Si alone, only 28% would be the motion of the group as a whole, so its threshold could be quite different.", "series": "Other records change the material, its ending, the modifier, its coverage, the kicked atoms or the angle.", "method": "Born–Oppenheimer molecular dynamics in plane-wave PAW DFT, with r²SCAN in VASP, a cutoff of 400 eV and no dipole correction. It has Γ alone, Gaussian smearing of 0.08 eV, whose free energy it follows, and the PAW files F, H, N and Si.", "search": "The kicked atoms are given one common velocity, and the rest start still, at 0 K. Velocity Verlet moves them on VASP's forces, with no thermostat and a time step that keeps each move under about 0.1 Å. As bonds stretch, the electrons are solved again from spin-polarised starts, and a lower state is taken. A trial near the threshold then goes back to about where that state became the lower. The energy that it still gains is added to the outward motion of the kicked atoms and their ligands. A trial ends once the leading atom has turned back, or has come clear, with whatever it carries, by 2.5 Å more than the covalent radii's sum and at least 4 Å, or by 0.8 Å less once it's over the whole slab and pulled by under 0.2 eV/Å. One that does neither in 1.6 ps or 700 steps, or that nears the slab's next image, counts as not leaving. One that is clear counts as leaving if it has energy to spare. That is its kinetic energy along the normal, less the binding that remains and the numerical drift of the total energy, of which a hot molecule, or one with atoms that weren't kicked, is charged only its rise's share. The binding comes from the slab and the fragment calculated apart, each neutral and as it stands. Kicks are tried until one that takes it off and one that doesn't lie within 6%. That assumes that a stronger kick never does less, which can fail where the atom runs into others or can take them with it. Where that seemed likely, a weaker kick was tried too.", "limits": "This is one site and one direction, and counts only the first flight. What leaves is taken to be neutral, and the electrons stay in their lowest state that was found. Their total spin is free to change, which a real flight may be too quick for, and would then cost more. There are no vibrations, which would spread the threshold, and no spin–orbit coupling, which would lower it for a heavy open-shell atom. It isn't the ion energy at which sputtering begins, since an ion passes on only part of its energy, and that has to be turned outwards.", "check_against_measurements": "Three thresholds in r²SCAN were checked against electron-beam damage. A threshold's largest part is the energy to free an atom, which was checked by 24 elements' cohesive energies, without zero-point or spin–orbit terms. In r²SCAN those are a mean of 0.36 eV (6%) off, and the differences between elements 0.51 eV (25%), of which 94% have the right sign. The three thresholds meet the marks that were set beforehand, and those differences miss theirs, of 20%. Neither check has a surface of this sort, so it's unchecked.", "slab": "F₈H₃₆N₄₆Si₃₁, over 116 Å². The slab was cut from a glass that learned NEP potentials quenched from the melt, and that r²SCAN+rVV10 relaxed to zero stress. Its lower part is held, and the cut bonds there are capped with H. The learned PET-MAD-S 1.6 annealed both the glass and the slab's top, and r²SCAN+rVV10 then chose among several forms. This is one patch of 1.2 nm² of one glass, whose sites differ from each other and from other patches'. Its top has tetrahedra that share an edge, which may be unusually reactive. All that, and any count in its name, describes the surface as it was first made. A further search with nothing added, on learned potentials and then in DFT, found a rearranged form, which is the start here. Its energy against the first, in eV a cell, is -0.89 in r²SCAN+rVV10, -1.07 in RPBE and -0.80 in rev-vdW-DF2. Back bonds broken: 3 Si–N. New ones: 2 Si–N. It has 2 more NH and 1 fewer NH₂. Pairs of tetrahedra that share an edge, which may be unusually reactive: 6, against 5 at first. A real surface needn't have this form. The modified layer is the lowest, in r²SCAN+rVV10 in our DFT code, of those that learned potentials proposed after 12,065 trial structures. A plasma leaves a layer that is less ordered, and often thicker. Its lattice is r²SCAN+rVV10's, from our DFT code. Its free atoms were relaxed in r²SCAN in VASP, to a largest force of 0.04 eV/Å.", "threshold_in_r²SCAN": {"eV": 7.77, "between_eV": [7.564, 7.98], "found": "as the middle of those two kicks, to within 2.7%", "the_Si_leaves_just_above_it_as": "SiF₂(NH₂)₂(NH₃), so stretched that it may come apart"}, "the_kicked_atoms": {"about": "In r²SCAN, before the kick. Bonds are judged by distance, up to 1.25 times the covalent radii's sum, but none is counted between a compound's cations, and only one for an H on a non-metal. Bader's charges scatter by about 0.1 e between like atoms.", "kicked_mass_Da": 99.1, "depth_of_the_Si_under_the_highest_atom_Å": 1.24, "bonds_to_the_rest_Å": {"Si–N": [1.74]}, "bonds_within_the_group_Å": {"Si–N": [1.72, 2.06], "Si–F": [1.63, 1.65], "N–H": [1.01, 1.01, 1.02, 1.02, 1.03]}, "Bader_charges_e": {"the_kicked_Si": 3.18, "the_whole_group": 0.75, "mean_of_the_atoms_that_hold_it": {"N": -1.99}}, "the_slab's_gap_on_these_k_points_eV": 4.42}, "frozen_removal_energy": {"about": "The energy to take the kicked atoms far away with every atom frozen, theirs and the slab's, as single points on the r²SCAN structure. The slab and the free atoms are each neutral, and each the lowest that a few starting spins led to. The other methods start from r²SCAN's electronic states, and only rVV10 has long-range dispersion. Nothing relaxes, so it's more than a desorption energy.", "eV": {"r²SCAN": 5.8, "r²SCAN+rVV10": 6.12, "PBEsol": 5.95, "RPBE": 4.9, "HSE06": 5.67}, "the_methods": "agree that it costs energy", "spread_eV": 1.22, "spread_%_of_r²SCAN's": 21.1, "moments_in_r²SCAN_μB": {"free SiF₂(NH₂)(NH₃)": 1, "the slab that is left": 1.0}}, "trials_in_r²SCAN": [{"kick_eV": 6.429, "outcome": "the Si turned back", "after_fs": 141, "steps_calculated": 94, "highest_rise_of_the_group's_centre_Å": 1.83, "drift_of_the_total_energy_%_of_the_kick": 3.8}, {"kick_eV": 7.564, "outcome": "SiF₂(NH₂)₂ comes clear, but would fall back", "kicked_atoms_that_the_Si_left_behind": ["H"], "after_fs": 252, "steps_calculated": 170, "highest_rise_of_the_group's_centre_Å": 2.64, "binding_that_remains_eV": 0.14, "spare_eV": -0.21, "drift_of_the_total_energy_%_of_the_kick": 6.1}, {"kick_eV": 7.98, "outcome": "SiF₂(NH₂)₂(NH₃) leaves, and is so stretched that it may come apart", "kicked_atoms_that_the_Si_left_behind": ["H"], "after_fs": 418, "steps_calculated": 367, "highest_rise_of_the_group's_centre_Å": 3.63, "binding_that_remains_eV": 0.04, "spare_eV": 0.06, "drift_of_the_total_energy_%_of_the_kick": 11.5}, {"kick_eV": 8.419, "outcome": "SiF₂(NH₂)₂ leaves", "kicked_atoms_that_the_Si_left_behind": ["H"], "after_fs": 257, "steps_calculated": 289, "highest_rise_of_the_group's_centre_Å": 3.78, "binding_that_remains_eV": 0.09, "spare_eV": 0.24, "drift_of_the_total_energy_%_of_the_kick": 9.2}], "the_slowest_flight_that_left": {"about": "In r²SCAN, after the kick of 7.98 eV. The rise, the kinetic energy and the pull are along the normal, for the centre of mass of the kicked atoms with any ligands that hung on them, less any that have broken away. Their moment is that within the PAW spheres, which hold only part of it.", "columns": ["fs", "rise_Å", "kinetic_energy_eV", "the_cell's_potential_energy_eV", "pull_back_eV_per_Å", "moment_μB"], "rows": [[13.3, 0.5, 6.52, 1.16, 4.19, 0.0], [29.8, 1.04, 4.26, 2.63, 4.17, 0.0], [49.3, 1.52, 2.31, 4.1, 3.83, 0.0], [79.3, 2.0, 0.67, 5.35, 2.43, 0.0], [147.06, 2.5, 0.16, 5.02, 0.18, 0.0], [243.02, 3.0, 0.07, 5.22, 0.14, 0.0], [379.7, 3.5, 0.06, 3.59, 0.05, 0.0]], "hardest_pull_eV_per_Å": 4.34, "at_a_rise_of_Å": 0.66, "as_SiF₂(NH₂)₂(NH₃)_comes_clear": {"angle_from_the_normal_deg": 47, "kinetic_energy_of_its_sideways_motion_eV": 0.22, "kinetic_energy_of_its_rotation_and_vibration_eV": 1.85, "kinetic_energy_of_the_slab_eV": 2.32, "largest_move_of_an_atom_of_the_slab_Å": 2.81}}, "tests_of_the_method": {"The frozen removal energy in r²SCAN on a shifted 2×2 mesh": {"eV": 5.8, "difference_eV": 0.0, "difference_%": -0.1}}, "structure": {"about": "In Å, with atoms counted from 0.", "cell": [[10.728, 0.0, 0.0], [0.593, 10.854, 0.0], [0.0, 0.0, 25.5]], "symbols": ["Si", "N", "Si", "N", "N", "N", "N", "Si", "N", "Si", "Si", "N", "N", "Si", "N", "Si", "N", "Si", "Si", "Si", "N", "N", "Si", "N", "N", "N", "H", "H", "H", "H", "H", "H", "H", "H", "H", "H", "H", "H", "H", "N", "N", "Si", "N", "Si", "N", "Si", "N", "Si", "N", "Si", "Si", "N", "Si", "N", "N", "Si", "Si", "Si", "N", "N", "N", "N", "N", "H", "H", "H", "H", "H", "H", "H", "H", "F", "F", "F", "Si", "Si", "N", "N", "N", "Si", "Si", "Si", "N", "Si", "Si", "N", "Si", "N", "N", "N", "N", "N", "N", "N", "H", "H", "H", "H", "H", "F", "F", "Si", "Si", "N", "N", "N", "H", "F", "H", "F", "H", "H", "H", "N", "N", "H", "H", "H", "H", "H", "F"], "positions": [[1.007, 4.578, 2.898], [3.734, 6.919, 3.282], [5.192, 1.868, 3.478], [8.811, 6.255, 3.483], [3.711, 2.662, 3.536], [5.474, 0.144, 3.553], [0.959, 6.191, 3.706], [7.428, 7.49, 3.714], [8.138, 0.096, 3.828], [2.231, 7.385, 3.867], [4.791, 5.75, 3.882], [10.335, 8.554, 4.019], [1.193, 3.546, 4.276], [10.277, 6.88, 4.401], [3.258, 10.443, 4.433], [10.619, 2.415, 4.501], [6.178, 6.616, 4.522], [6.696, 0.455, 4.708], [2.89, 3.427, 4.774], [9.291, 9.658, 4.783], [6.376, 2.136, 4.84], [7.897, 8.588, 4.904], [8.696, 4.95, 4.914], [9.094, 3.269, 4.985], [3.942, 4.813, 5.137], [2.371, 7.853, 5.543], [3.997, 7.335, 2.398], [3.483, 2.948, 2.589], [6.258, 10.457, 2.727], [11.187, 8.916, 3.608], [8.732, 0.884, 3.606], [2.967, 10.382, 3.474], [10.494, 4.26, 2.169], [2.188, 4.547, 2.0], [5.754, 2.33, 2.18], [6.981, 8.052, 2.418], [1.956, 8.568, 3.009], [5.228, 4.858, 2.786], [10.335, 1.802, 3.178], [0.403, 1.186, 5.475], [9.847, 5.93, 5.787], [7.562, 2.964, 5.794], [7.292, 4.697, 5.941], [6.699, 8.984, 6.155], [3.007, 2.16, 5.955], [6.474, 6.202, 6.233], [7.194, 10.646, 6.315], [10.81, 0.14, 6.821], [7.149, 7.625, 7.17], [8.569, 11.133, 7.26], [10.073, 5.607, 7.437], [8.199, 2.017, 7.124], [3.626, 2.223, 7.574], [10.619, 3.964, 7.791], [4.651, 3.578, 7.588], [9.568, 2.556, 8.149], [8.057, -1.093, 10.087], [7.907, 7.211, 8.657], [7.573, 0.012, 8.909], [8.696, 5.751, 8.424], [8.776, 3.064, 9.593], [2.258, 2.553, 8.579], [13.765, -4.016, 11.565], [8.01, 2.489, 9.925], [5.071, 3.751, 8.52], [13.691, -3.834, 10.562], [14.752, -3.927, 11.805], [8.488, 4.928, 9.003], [-0.203, 1.388, 11.109], [6.833, 0.658, 9.185], [13.286, -3.241, 12.025], [9.278, -0.507, 10.931], [6.812, 6.92, 9.813], [6.886, -1.269, 11.136], [2.066, 0.783, 5.524], [3.298, 9.305, 5.767], [4.934, 8.92, 6.309], [9.86, 10.231, 6.457], [2.354, 10.421, 6.768], [4.024, 4.977, 6.857], [1.966, 6.954, 7.108], [4.7, 7.927, 7.76], [3.036, 7.786, 8.15], [10.702, 7.807, 9.287], [4.586, 10.598, 9.344], [5.203, 9.001, 9.06], [1.283, 1.317, 9.311], [10.607, 1.129, 8.255], [2.329, -0.01, 9.68], [11.136, 6.918, 7.875], [9.054, 8.313, 9.304], [4.399, 0.806, 8.089], [2.366, 5.231, 7.262], [5.058, 6.269, 7.234], [2.657, 8.604, 8.622], [1.942, -0.575, 10.432], [5.622, 8.603, 9.895], [5.136, 0.487, 7.452], [4.725, 4.625, 10.833], [11.501, 9.202, 9.103], [5.353, 11.041, 10.695], [1.537, 4.089, 8.293], [-0.201, 6.7, 12.259], [11.962, 5.231, 12.475], [0.619, 1.905, 10.803], [-1.35, 5.455, 12.54], [-2.314, 5.719, 12.685], [-1.361, 7.867, 12.177], [12.9, 5.607, 12.249], [0.596, 7.385, 13.501], [9.374, 3.343, 10.366], [1.298, 1.897, 11.561], [-1.153, 4.524, 12.873], [0.494, 7.059, 10.708], [5.481, 4.05, 10.463], [6.344, 4.575, 10.589], [1.248, 4.925, 13.446], [5.533, 3.22, 11.053], [1.077, 4.424, 11.869], [1.269, 6.449, 10.469], [1.616, 4.744, 9.777]], "held_atoms": [0, 1, 2, 3, 4, 5, 6, 7, 8, 9, 10, 11, 12, 13, 14, 15, 16, 17, 18, 19, 20, 21, 22, 23, 24, 25, 26, 27, 28, 29, 30, 31, 32, 33, 34, 35, 36, 37, 38], "kicked_atoms": [102, 103, 108, 116, 118, 105, 106, 112, 107, 109], "direction_of_the_kick": [0, 0, 1], "moves_of_over_0.2_Å_by_the_end_of_the_trial_at_7.98_eV": {"N 58": [0.21, 0.09, 0.08], "N 60": [0.15, 0.13, 0.1], "N 62": [2.46, -0.44, 3.07], "H 63": [0.15, 0.17, 0.17], "H 64": [0.14, -0.05, -0.19], "H 65": [-2.73, 0.3, 0.61], "H 66": [0.46, -0.44, 2.7], "H 68": [-0.14, 0.51, -0.04], "H 69": [0.17, 0.02, 0.15], "H 70": [3.32, -0.88, 1.7], "F 71": [-0.05, 0.0, 0.29], "N 82": [0.01, 0.18, -0.19], "Si 83": [0.17, 0.41, -0.17], "Si 84": [0.1, 0.18, -0.1], "N 88": [0.09, 0.18, -0.08], "N 89": [0.01, 0.25, -0.11], "N 90": [0.1, -0.05, 0.22], "N 91": [0.04, 0.18, -0.11], "H 94": [0.07, 0.2, -0.17], "H 95": [0.29, 0.41, 0.12], "H 97": [-0.03, 0.21, -0.19], "H 98": [0.26, -1.83, -0.13], "F 99": [-0.12, 0.45, -0.52], "F 100": [0.1, 0.22, -0.11], "Si 101": [0.0, 0.2, 0.06], "Si 102": [0.41, 1.97, 3.99], "N 103": [-2.76, 3.34, 3.67], "N 104": [-0.01, -0.28, 0.09], "N 105": [2.07, 1.56, 4.27], "H 106": [3.53, 1.25, 5.02], "F 107": [2.0, 1.99, 5.07], "H 108": [4.0, -0.22, 2.34], "F 109": [0.03, 1.75, 1.13], "H 110": [0.16, 0.28, 0.02], "H 111": [-0.19, -0.5, 0.18], "H 112": [1.97, 1.64, 3.41], "N 113": [0.57, 1.06, -0.21], "N 114": [0.42, -0.83, 0.35], "H 115": [-0.6, -0.35, 0.29], "H 116": [-3.08, 3.06, 1.9], "H 117": [0.7, -0.29, 0.68], "H 118": [-2.97, 3.63, 5.08], "H 119": [0.74, 1.98, 0.01], "F 120": [-0.05, 0.18, 0.12]}}, "run_times": ["r²SCAN relaxation in VASP (121 atoms): 626 s on 32 vCPUs (AMD EPYC).", "single point in VASP (r²SCAN), 7 runs (108 to 121 atoms): 64 to 297 s each on 32 vCPUs (AMD EPYC, Intel Xeon).", "single points of a free atom or molecule in VASP, in several spin states (r²SCAN), 4 runs (9 to 13 atoms): 82 to 116 s each on 16 vCPUs (AMD EPYC).", "a leg of a r²SCAN trajectory in VASP, 8 runs (121 atoms): 1,169 to 4,575 s each on 32 vCPUs (AMD EPYC, Intel Xeon).", "single points in VASP (r²SCAN, r²SCAN+rVV10, PBEsol, RPBE), 2 runs (111 to 121 atoms): 136 to 188 s each on 32 vCPUs (AMD EPYC, Intel Xeon).", "single points of a free atom or molecule in VASP, in several spin states (r²SCAN, r²SCAN+rVV10, PBEsol, RPBE) (10 atoms): 161 s on 16 vCPUs (AMD EPYC).", "r²SCAN single point in VASP, with Bader's charges by critic2 (121 atoms): 113 s on 32 vCPUs (AMD EPYC).", "single points in VASP (r²SCAN, HSE06), 2 runs (111 to 121 atoms): 330 to 454 s each on 32 vCPUs (AMD EPYC, Intel Xeon).", "single points of a free atom or molecule in VASP, in several spin states (r²SCAN, HSE06) (10 atoms): 155 s on 16 vCPUs (Intel Xeon)."]}